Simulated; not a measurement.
{"formula": "C3H5KN2O5", "space_group": "Pnnm", "property": "Bader charges", "method": {"name": "r²SCAN+rVV10, with Bader's analysis of the density", "program": "our DFT code", "known_error": "In our tests on over 100 crystals, our DFT code's and VASP's mean charges of an element differed by 0.01 e in the median, and by about 0.3 e at most, in perchlorates, where our DFT code's match a calculation with all the electrons."}, "notes": ["Sites are numbered by element in the order of the structure's list, and are given only where an element's atoms differ by 0.05 e or more.", "A Bader charge is not an oxidation state: in a salt it's usually smaller, and in an alloy it also counts how the atoms share the space.", "Our own script averages the atoms' charges, and gives any maximum of the density on a bond between two like atoms of a non-metal or metalloid to those atoms.", "The remaining notes are on the crystal's structure and ground state.", "The gap in r²SCAN+rVV10 is typically 20 to 30% too narrow, by our tests."], "caution": "The crystal's structure or ground state is in some doubt; see the notes after the results.", "structure": {"cell": {"a": 7.669, "b": 12.686, "c": 6.531}, "sites": [["K", "4e", 0, 0, 0.2439], ["C", "4g", 0.1692, 0.2474, 0], ["C", "4g", 0.3637, 0.8584, 0], ["C", "4g", 0.3712, 0.2514, 0], ["O", "4g", 0.0946, 0.3349, 0], ["O", "4g", 0.0991, 0.1584, 0], ["O", "4g", 0.2171, 0.5381, 0], ["O", "4g", 0.3048, 0.9493, 0], ["O", "4g", 0.4446, 0.3375, 0], ["N", "4g", 0.2629, 0.7731, 0], ["N", "4g", 0.4547, 0.1573, 0], ["H", "4g", 0.1111, 0.5799, 0], ["H", "4g", 0.1315, 0.785, 0], ["H", "4g", 0.1795, 0.4642, 0], ["H", "4g", 0.3165, 0.7001, 0], ["H", "4g", 0.3831, 0.0889, 0]], "relaxed_in": "r²SCAN+rVV10", "starting_structure": "a measured one from the Crystallography Open Database"}, "values": {"mean_charges_e": {"K": 0.89, "C": 1.78, "O": -1.27, "N": -1.33, "H": 0.56}, "charges_of_unlike_sites_e": {"C1": 1.8, "C2": 2.01, "C3": 1.51, "H1": 0.62, "H2": 0.5, "H3": 0.63, "H4": 0.51, "H5": 0.54}, "mean_basin_volumes_Å3": {"K": 17.8, "C": 4.8, "O": 17.1, "N": 15.2, "H": 2.1}}, "ground_state": {"method": "r²SCAN+rVV10", "program": "our DFT code", "energy_above_hull_meV_per_atom": 56, "magnetic_order": "none"}, "notes_on_the_results": {"notes": ["The remaining notes are on the crystal's structure and ground state.", "Its volume ends 7% smaller than in the measured structure from which it began."]}, "run_times": {"this_property": ["Our DFT code, r²SCAN+rVV10 single point with Bader charges (64 atoms, 72 k-points): 31 s on 16 vCPUs (AMD EPYC)."]}}